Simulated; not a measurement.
{"formula": "Nd2Zr2O7", "space_group": "Fd-3m", "property": "the electronic and static permittivities, Born charges and optical vibrations at Γ", "method": {"name": "the dielectric response, starting from the crystal as relaxed in r²SCAN+D4", "program": "our DFT code", "run_in": "r²SCAN+D4", "as_run": ["Our DFT code calculated the response to a field by perturbation theory in r²SCAN, and the vibrations at Γ from displacements in r²SCAN+D4, for the relaxed crystal."], "by_quantity": ["birefringence: r²SCAN, of the electrons alone, at long wavelengths; in size", "electronic permittivity: r²SCAN", "refractive index: r²SCAN, of the electrons alone, at long wavelengths"], "in_general": "Perturbation theory gives the electronic permittivity and, except in most magnets, the Born charges. Where it can't take the ground state's functional, another stands in. Harmonic vibrations give the ions' part. Against measurements, r²SCAN's electronic permittivity was typically 5% off (HSE06's 2%), at worst 31% high or 66% low, and the top frequency 3%. Across 120 crystals, r²SCAN's static permittivity was typically 4% off below 20, and 21% above. Our DFT code gives the electrons' response and force constants. A repeat uses VASP. Our own scripts take slopes where runs give only forces or Berry phases, impose symmetry and sum rules, find the modes, and apply Gonze and Lee's formulas.", "caveats": ["Our PAW files hold the 4f electrons of Nd in the core, as those of a trivalent ion, so its 4f moments and levels are left out unless a method treats that shell by name."]}, "notes": ["Our DFT code calculated the response to a field by perturbation theory in r²SCAN, and the vibrations at Γ from displacements in r²SCAN+D4, for the relaxed crystal."], "values": {"electronic_permittivity": "4.44 (in r²SCAN)", "static_permittivity": 32.3, "refractive_index": "2.108 (in r²SCAN)", "birefringence": "0 (in r²SCAN)", "lowest_optical_vibration_at_Γ_in_cm⁻¹": 47, "highest_vibration_at_Γ_without_the_longitudinal_shift_in_cm⁻¹": 757, "highest_vibration_at_Γ_with_the_longitudinal_shift_in_cm⁻¹": 757}, "structure": {"origin_choice": 2, "cell": {"a": 10.689}, "sites": [["Nd", "16c", 0, 0, 0], ["Zr", "16d", 0.5, 0.5, 0.5], ["O", "8a", 0.125, 0.125, 0.125], ["O", "48f", 0.4156, 0.125, 0.125]], "relaxed_in": "r²SCAN+D4", "starting_structure": "a measured one from the Crystallography Open Database"}, "notes_on_the_results": {"notes": ["Electronic permittivity ε∞, with the ions held: 4.44. Well below the gap and above the vibrations, the mean gives a refractive index of 2.108.", "Born charges in e, as means over directions: Nd +4.10, Zr +5.62 (principal values +4.91, +5.98 and +5.98), O1 −2.80, O2 −2.77 (principal values −3.94, −2.46 and −1.93).", "Static permittivity, with the ions free and the cell held: 32.3. Of the 27.9 that the ions add to the mean, 8.65 comes from the vibration at 193 cm⁻¹ (kinetic energy 48% Zr and 42% O), 7.39 from that at 331 cm⁻¹ (51% Zr and 40% O) and 7.33 from that at 124 cm⁻¹ (80% Nd and 12% O). The lowest vibration that adds 0.1 or more is at 95 cm⁻¹ (45% Zr, 42% Nd and 12% O), and adds 3.61. The polar vibrations' mean frequency, weighted by what each adds and taken over inverse squares, is 154 cm⁻¹.", "Optical vibrations at Γ, without the longitudinal shift, run from 47 to 757 cm⁻¹, and number 63. The lowest one's kinetic energy is 99% Nd, and the highest one's 100% O. With the field that a long polar wave brings, the polar vibrations reach 671 cm⁻¹ at most, so the highest frequency is still the 757 of one that isn't polar."]}, "run_times": {"this_calculation": ["Our DFT code, r²SCAN+D4 finite-difference Γ-point phonons with their ground state (22 atoms, 3×3×3 k-mesh): 34 s on 16 vCPUs (AMD EPYC).", "Our DFT code, r²SCAN DFPT permittivity and Born charges with their ground state (22 atoms, 3×3×3 k-mesh, 4×4×4 k-mesh for the field's response in a reduced basis): 4.2 min on 16 vCPUs (AMD EPYC).", "Together these used 77 vCPU-minutes."]}}